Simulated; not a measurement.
{"formula": "BaSm2NiO5", "space_group": "Immm", "property": "band gap", "method": {"name": "HSE06, without phonons or spin–orbit coupling", "program": "our DFT code", "known_error": "In our tests on 44 magnetic insulators of 3d metals, HSE06 missed the measured gap, mostly an edge of absorption, by 0.7 eV on average, and was usually too wide."}, "notes": ["Whether the gap is direct is judged in the zone of the magnetic cell, which is twice as large as the crystal's primitive cell and folds its bands.", "Real 4f levels can lie within the gap, and absorb light below it.", "Excitations within a partly filled d shell can absorb light far below this gap.", "The remaining notes are on the crystal's structure and ground state.", "Sm is calculated as trivalent, with its 4f electrons held in the core, so their moment and levels are left out. Its PAW file is pslibrary's, regenerated with an added f projector that was set by agreement with VASP.", "Sm's empty 4f level may really lie below the conduction band, and narrow the gap.", "r²SCAN+U can choose the wrong magnetic order, or give one to a crystal that really has none."], "structure": {"cell": {"a": 3.809, "b": 5.869, "c": 11.584}, "sites": [["Ba", "2a", 0, 0, 0], ["Sm", "4j", 0.5, 0, 0.2974], ["Ni", "2c", 0.5, 0.5, 0], ["O", "2d", 0.5, 0, 0.5], ["O", "8l", 0, 0.2409, 0.3538]], "relaxed_in": "r²SCAN+U (U = 2.4 eV on Ni)", "starting_structure": "a measured one from the Crystallography Open Database"}, "values": {"band_gap_eV": 3.57, "gap_type": "indirect", "least_direct_gap_eV": 3.87, "sizes_of_the_largest_moments_within_atomic_spheres_μB": {"Ni": 1.64}}, "ground_state": {"method": "r²SCAN+U", "program": "our DFT code", "energy_above_hull_meV_per_atom": 0, "band_gap_eV": 2.65, "magnetic_order_without_4f_moments": "antiferromagnetic"}, "run_times": {"this_property": ["Our DFT code, HSE06 single point with band energies (18 atoms, 3×3×3 k-mesh, bands at 6 k-points, spin-polarised): 4.9 min on 16 vCPUs (AMD EPYC)."]}}